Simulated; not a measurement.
{"formula": "In3CrF6", "space_group": "P4/mnc", "property": "effective masses", "method": {"name": "r²SCAN+U without spin–orbit coupling or phonons, as the bare bands' conductivity masses, averaged over each edge's carriers at 300 K", "program": "The DFT code and BoltzTraP2 26.3.1", "known_error": "We have no test on magnets, whose masses depend strongly on the functional and the U."}, "notes": ["A carrier's mass is the harmonic mean over directions.", "The distance to the next band is the least at one k-point, among the states within 0.1 eV of the edge.", "Spin–orbit coupling on its heavy atoms can change the masses markedly.", "The moments are held in their order, which a real crystal may have lost at 300 K. Another order, even of nearly the same energy, can halve or double a heavy mass.", "These masses can depend strongly on the U, and with the same U two codes differed by a quarter in one of our tests. Real carriers in such a crystal may hop as small polarons, which are left out.", "The remaining notes are on the crystal's structure and ground state.", "In our tests on five chlorides and bromides, the gap in r²SCAN with a U was up to 1.5 eV too narrow. We have tested no fluoride, whose gap may be several eV too narrow.", "r²SCAN+U can choose the wrong magnetic order, or give one to a crystal that really has none."], "caution": "The crystal's structure or ground state is in some doubt; see the notes after the results.", "values": {"electron_mass_mₑ": 0.48, "electron_masses_by_direction_mₑ": {"in the ab plane": 0.53, "along c": 0.4}, "electron_density_of_states_mass_mₑ": 0.47, "effective_density_of_conduction_states_at_300_K_per_cm3": 8.2e+18, "conduction_bottom_at": "A", "distance_to_the_next_conduction_band_of_its_spin_eV": 0.11, "hole_mass_mₑ": 2.0, "hole_masses_by_direction_mₑ": {"in the ab plane": 2.0, "along c": 2.0}, "hole_density_of_states_mass_mₑ": 2.1, "effective_density_of_valence_states_at_300_K_per_cm3": 7.8e+19, "valence_top_at": "Γ", "distance_to_the_next_valence_band_of_its_spin_eV": 0.57}, "structure": {"cell": {"a": 6.192, "c": 9.081}, "sites": [["In", "2a", 0, 0, 0], ["In", "4d", 0, 0.5, 0.25], ["Cr", "2b", 0, 0, 0.5], ["F", "4e", 0, 0, 0.2884], ["F", "8h", 0.2196, 0.3673, 0]], "relaxed_in": "r²SCAN+U (U = 1 eV on Cr)", "starting_structure": "a calculated one from the Alexandria database"}, "ground_state": {"method": "r²SCAN+U", "program": "dft", "energy_above_hull_meV_per_atom": 78, "magnetic_order": "antiferromagnetic", "kind_of_order_is_decided_in_this_method": false}, "notes_on_the_results": {"notes": ["The remaining notes are on the crystal's structure and ground state.", "Another structure of this formula, one from Alexandria in space group R-3, lies 57 meV per atom below the crystal.", "The magnetic order is undecided, since the lowest states are too close to rank with confidence."]}, "run_times": {"this_property": ["r²SCAN+U single point with band energies, 6 runs (20 atoms, 108 k-points, spin-polarised): from 16 s (bands at 28 k-points) to 58 s (bands at 320 k-points) on 16 vCPUs (AMD EPYC), summing to 4.2 min.", "BoltzTraP2, band interpolation and Boltzmann transport (20 atoms, 8 bands, 464 irreducible k-points): 9 s on 4 vCPUs (AMD EPYC).", "Together these used 68 vCPU-minutes."]}}